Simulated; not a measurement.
{"formula": "Cs2VBr2Cl4", "space_group": "I4/mmm", "property": "magnetic ordering temperature, exchange couplings and magnons", "method": {"name": "r²SCAN+U+rVV10 (U = 1 eV on V) fit to collinear orders' energies, with a classical Monte Carlo", "program": "The DFT code and UppASD 6.0.2", "known_error": "On oxides and fluorides with a U it was mostly too low, and came within a quarter of the measured ordering temperature for 7 of 9 in our first test but only 1 of 11 in a second, where it gave 0.1 to 2 times the measured one, and it was far too high for a ferromagnetic iodide."}, "notes": ["These values belong to the calculated collinear order, which may well not be the real one, and another order would have others.", "The couplings are from the energies of collinear orders, with the relaxed crystal held. 10 runs were made, in cells of up to 36 atoms. The k-meshes have 16 to 36 points.", "The Curie–Weiss temperature is much rougher than an ordering temperature, and can have the wrong sign where couplings compete.", "A coupling's neighbours are the number of such pairs that an atom of its first site has, on average.", "With the same couplings, quantum spins S would have mean-field and Curie–Weiss temperatures (S + 1)/S times as large as these classical ones.", "With a U the couplings and magnons may still be too strong. Classical spins order too low, which can hide that in the temperature.", "The remaining notes are on the crystal's structure and ground state.", "In our tests on five chlorides and bromides, the gap in r²SCAN with a U was up to 1.5 eV too narrow.", "r²SCAN+U+rVV10 can choose the wrong magnetic order, or give one to a crystal that really has none.", "A U can give moments to a compound with one d electron that really has none, as it does the metal SrVO₃, and VO₂, whose ions really pair."], "caution": "The crystal's structure or ground state is in some doubt; see the notes after the results.", "values": {"curie_temperature_K": 2.4, "mean_field_temperature_K": 3.2, "curie_weiss_temperature_K": 3.2, "model_keeps_the_order": true, "magnon_bandwidth_meV": 3.6, "spin_wave_stiffness_meV_Å2": 13, "exchange_stiffness_pJ_per_m": 0.02, "mean_spins_with_what_they_induce_μB": {"V": 1.0}, "chief_couplings": [{"pair": "V–V", "distance_Å": 7.24, "neighbours": 8, "J_meV": 0.11}, {"pair": "V–V", "distance_Å": 7.34, "neighbours": 4, "J_meV": -0.02}]}, "structure": {"cell": {"a": 7.335, "c": 10.101}, "sites": [["Cs", "4d", 0, 0.5, 0.25], ["V", "2a", 0, 0, 0], ["Br", "4e", 0, 0, 0.2486], ["Cl", "8h", 0.2231, 0.2231, 0]], "relaxed_in": "r²SCAN+U+rVV10 (U = 1 eV on V)", "starting_structure": "a calculated one from the Alexandria database"}, "ground_state": {"method": "r²SCAN+U+rVV10", "program": "dft", "energy_above_hull_meV_per_atom": 14, "magnetic_order": "ferromagnetic", "kind_of_order_is_decided_in_this_method": false}, "notes_on_the_results": {"notes": ["They are fitted to E = −Σ J e·e over pairs of unit vectors, so a positive J favours parallel spins. There are 2 couplings, out to 7.3 Å, which take in those of longer bonds. The fit misses the energies by 0.01 meV per spin, where those energies span 0.90 meV per spin.", "All of one atom's couplings add up to: V +0.83 meV.", "In the model this order is stable against every small turn, so no spiral, canting or other order lies lower.", "The magnons are from linear spin-wave theory without anisotropy. Their stiffness is the geometric mean of three principal values that run from 10 to 23 meV Å².", "The remaining notes are on the crystal's structure and ground state.", "The magnetic order is undecided, since the lowest states are too close to rank with confidence. The spins lie 7.2 Å or more apart and hardly couple, so they would be paramagnetic at all but the lowest temperatures.", "The gap depends on the order: in r²SCAN+U+rVV10 and on the same k-points, another state, with opposed spins and no net moment, has a gap that is 0.19 eV wider."]}, "run_times": {"this_property": ["r²SCAN+U+rVV10 single point, 10 runs (spin-polarised): from 11 s (18 atoms, 32 k-points) to 36 s (36 atoms, 16 k-points) on 16 vCPUs (Intel Xeon), summing to 3.2 min.", "UppASD, classical Heisenberg Monte Carlo temperature scan with the model's ground state and spin waves (1 spin and 6 couplings per cell, supercells of some thousands of spins): 17 s on 16 vCPUs (Intel Xeon).", "Together these used 56 vCPU-minutes."]}}